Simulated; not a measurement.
{"formula": "LiBi(CO3)2", "space_group": "R-3", "property": "electric field gradients and quadrupole couplings", "method": {"name": "r²SCAN", "program": "dft", "known_error": "In our tests on 74 crystals, 83 quadrupole couplings of various elements lay typically 10% from the measured ones, and within 25% four times in five, though small ones can be far off."}, "notes": ["The gradients are for atoms at rest. Vzz is the tensor's principal value of largest size. A coupling is the size of eQVzz/h, for the isotope's tabulated quadrupole moment Q (Stone, IAEA, INDC(NDS)-0833, 2021, and for Bi arXiv:2503.19488). The gradients are calculated with harder PAW data than usual, which can change the gradients at elements other than Bi by about a tenth.", "Spin–orbit coupling is left out, which can move the gradients at and beside Bi. In our tests it moved some heavy elements' by next to nothing, and Bi's in Bi₂Se₃ by over half.", "The remaining notes are on the crystal's structure and ground state.", "With spin–orbit coupling a gap in r²SCAN is usually too narrow, so it needn't be nearer the real one than the gap without."], "caution": "Some of these results are doubtful; see the notes after them.", "values": {"sites": {"Li": {"Vzz_1e21_V_per_m2": -0.023, "asymmetry": 0.0, "isotope": "7Li", "quadrupole_coupling_size_MHz": 0.022, "highest_NQR_line_MHz": 0.011}, "Bi": {"Vzz_1e21_V_per_m2": -5.01, "asymmetry": 0.0, "Vzz_axis": "along c", "isotope": "209Bi", "quadrupole_coupling_size_MHz": 51.2, "highest_NQR_line_MHz": 8.53}, "C": {"Vzz_1e21_V_per_m2": 3.91, "asymmetry": 0.0}, "O": {"Vzz_1e21_V_per_m2": 11.5, "asymmetry": 0.9, "isotope": "17O", "quadrupole_coupling_size_MHz": 7.11, "highest_NQR_line_MHz": 1.91}}}, "structure": {"cell": {"a": 4.887, "c": 15.904}, "sites": [["Li", "3a", 0, 0, 0], ["Bi", "3b", 0, 0, 0.5], ["C", "6c", 0, 0, 0.2541], ["O", "18f", 0.0391, 0.2806, 0.7467]], "relaxed_in": "r²SCAN", "starting_structure": "a calculated one, made by putting other elements into a structure from the Materials Project or the Crystallography Open Database and relaxing it with the learned potential PET-OMat"}, "ground_state": {"method": "r²SCAN", "program": "dft", "energy_above_hull_meV_per_atom": 0, "magnetic_order": "none"}, "notes_on_the_results": {"notes": ["By Löwdin's projections, Bi's p orbital along the axis of Vzz holds 0.48 electrons, and the two across it 0.46 each on average. These counts move charge from anions to cations, so they compare only between sites with like neighbours, and to about 0.03 electron. In our tests an imbalance of under 0.2 electron followed the gradient poorly.", "Where the asymmetry is near 1, Vzz's sign and axis say little.", "The remaining notes are on the crystal's structure and ground state.", "Without spin–orbit coupling, a wide gap in r²SCAN of an oxide of Bi is typically within about 10% of the measured edge of absorption."]}, "run_times": {"this_property": ["r²SCAN single point with electric field gradients (10 atoms, 432 k-points, 800 eV cutoff): 30 s on 4 vCPUs (Intel Xeon).", "r²SCAN single point (10 atoms, 432 k-points): 20 s on 4 vCPUs (Intel Xeon).", "Together these used 3.3 vCPU-minutes."]}}